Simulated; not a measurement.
{"formula": "Mg4HgS5", "space_group": "R3m", "property": "point defect", "of": {"defect": "La on Hg's site"}, "method": {"name": "r²SCAN supercell at one k-point, searched from several starting structures in PBEsol, corrected for its size, and set against HSE06's band edges", "program": "VASP 6.6.1, with our DFT code for the band edges and the permittivity, and pydefect 0.10.1 for the correction"}, "notes": ["Charges from +1 to −1 were calculated, in a supercell of 70 atoms whose images lie 10.7 Å apart. There, at one mean-value k-point, away from Γ, VASP relaxed twelve defect structures with PBEsol, and then, with r²SCAN, the best at each charge that the defect held. A relaxation stops, often at its first step in the second functional, once it is predicted to gain under 4 meV more in the first or 8 meV in the second, and that gain is counted. One that runs out of steps may have up to 50 meV left. The size correction (after Kumagai and Oba) uses a static permittivity of 7.3 to 8.7 by axis.", "Where La has a partly filled d or f shell, its levels are less sure, since r²SCAN misplaces such a shell.", "Only the nearest neighbours are listed, so longer bonds may be left out.", "The remaining notes are on the crystal's structure and ground state.", "The gap in r²SCAN is typically 20 to 30% too narrow, by our tests."], "caution": "Some of these results are doubtful; see the notes after them.", "structure": {"cell": {"a": 4.044, "c": 49.432}, "sites": [["Mg", "3a", 0, 0, 0], ["Mg", "3a", 0, 0, 0.1969], ["Mg", "3a", 0, 0, 0.3988], ["Mg", "3a", 0, 0, 0.7978], ["Hg", "3a", 0, 0, 0.597], ["S", "3a", 0, 0, 0.1472], ["S", "3a", 0, 0, 0.3492], ["S", "3a", 0, 0, 0.5454], ["S", "3a", 0, 0, 0.7482], ["S", "3a", 0, 0, 0.9505]], "relaxed_in": "r²SCAN", "starting_structure": "a calculated one from the Alexandria database"}, "values": {"host_band_gap_eV": 2.28, "stable_charges": [1, 0], "further_charges_may_be_stable": true, "transition_levels": [{"charges": "+1/0", "above_valence_band_eV": null, "below_conduction_band_eV": null}], "formation_energy_with_fermi_level_at_valence_band_top_eV": {"+1": 0.25, "0": null, "-1": 4.47}, "formation_energy_with_fermi_level_in_mid_gap_eV": 1.39, "growth_for_these_energies": {"favours_the_defect": "most", "chemical_potentials_from_elements_at_0_K_eV": {"La": -5.57, "Hg": 0.0}, "in_equilibrium_with": ["the phases into which the crystal would decompose, in its place", "elemental Hg", "solid HgS from the Materials Project", "solid La₂S₃ from the Materials Project"]}, "unpaired_electrons": {"+1": 0, "0": 1}}, "ground_state": {"method": "r²SCAN", "program": "our DFT code", "energy_above_hull_meV_per_atom": 38, "magnetic_order": "none"}, "notes_on_the_results": {"notes": ["Aligned by the mean electrostatic potential, HSE06's valence-band top lies 0.40 eV below r²SCAN's, and its conduction-band bottom 0.17 eV above r²SCAN's, whose gap is 1.72 eV with the supercell's settings. These values leave out spin–orbit coupling, which narrows the ground state's gap by 0.03 eV. Unless it is said below, a deep level stays put while those edges move, so its depth changes by that edge's shift.", "It isn't known whether the defect can turn negative.", "At a charge of +1, it has 4 S at 2.68 to 2.78 Å, where Hg had 4 S at 2.54 Å. At a charge of 0 the defect has the localised electron. 34% of its orbital is on one Hg, with 41% in all on three S and 9% on one La nearby. The Hg's 4 bonds to S, of 2.53 to 2.60 Å, lengthen by between 0.11 and 0.30 Å. The Hg moves 0.60 Å relative to those neighbours.", "At a charge of −1 it or the atoms near it can rearrange, but the best such structure that was found misses being stable by 0.03 eV where it comes nearest: it has 4 S at 2.68 to 2.82 Å and 1 Hg at 3.07 Å, where Hg had 4 S at 2.54 Å, and one Hg atom has moved 1.2 Å towards the defect's site.", "These energies put the crystal 38 meV per atom above its competing phases of other formulas, so it is taken as level with them, which narrows the chemical potentials' range or fixes them.", "The following capture's numbers are only for information, and aren't settled, since the energy of one of its two charges isn't. At a charge of 0 the defect can capture a hole from the valence-band top, which frees 1.91 eV. The atoms then move, by 11.6 amu^½ Å in mass-weighted distance, and give 0.94 eV to phonons, so the emission peaks at 0.96 eV. Of that relaxation, 0.15 eV is the correction for the cell's size, mostly for the ions' polarisation beyond it. The motion and its forces are only those within the cell. By the forces that set off that motion, the phonons' mean energy is 24 meV, and so the Huang–Rhys factor is 39. That makes the band 0.36 eV wide at half its height in the cold, and 0.54 eV at 300 K. The two states' parabolas cross 0.24 eV up, which is the classical barrier to capture without light. Any error in HSE06's gap passes into these energies.", "At a charge of 0 the electron is loosely trapped. In our tests such ones came out up to 1.1 eV deeper than in HSE06, so that charge's energy and levels aren't settled.", "These numbers aren't settled, and are only for information. With the Fermi level at the valence-band top, the formation energy came out at 2.16 eV at a charge of 0. A localised carrier's energy is from an orbital of the distorted cell without it, and moves with its band edge from r²SCAN to HSE06. Counted from the valence-band top, the runs put the level (+1/0) at 1.91 eV."], "on_the_method": {"known_error": "Twenty donors' levels were 0.15 eV from measured ones on average, but the seven deeper than 0.1 eV were 0.4 off and the worst 1.4; formation energies were 0.5 eV off for Schottky and Frenkel pairs, nearly all in halides, and a like calculation of neutral oxygen vacancies was 0.8 eV off."}}, "run_times": {"this_property": ["Our DFT code, r²SCAN single point (10 atoms, 49 k-points): 8 s on 4 vCPUs (AMD EPYC).", "Our DFT code, HSE06 single point (10 atoms, 49 k-points): 19 s on 16 vCPUs (Intel Xeon).", "Our DFT code, r²SCAN single point with band energies (10 atoms, 100 k-points, bands at 4 k-points): 6 s on 4 vCPUs (AMD EPYC).", "Our DFT code, r²SCAN DFPT Γ-point phonons, permittivity and Born charges with their ground state (10 atoms, 100 k-points, further k-points of its own for the field's response): 55 s on 16 vCPUs (AMD EPYC).", "pydefect, finite-size charge corrections, 17 runs: 2 to 7 s each on 4 vCPUs (AMD EPYC), summing to 56 s.", "Its runs, timed or not, include those on the perfect crystal, and any on an element, but not those behind its hull of competing phases."]}}